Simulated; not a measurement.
{"formula": "CoTi5Se10", "space_group": "P-1", "property": "relaxed structure and formation energy", "method": {"name": "r²SCAN", "program": "dft", "known_error": "On magnetic metals in our tests, it missed measured formation enthalpies by 0.08 eV per atom and volumes by 2% on average. Its competing phases and elements may have used any of our builds. Put on one zero, their energies agreed within 0.13 meV per atom in nine of ten, but about one magnetic run in fifty ended in another state."}, "notes": ["A learned potential took the relaxation's first steps, and DFT finished it. No distortion of lower symmetry was looked for, except any that an order of spins or orbitals brings, so the crystal may be unstable against one.", "The hull is built from a list of measured and predicted phases of these elements, in the same method. Most of those were relaxed by a learned potential and then loosely by DFT, which in a few left the potential's cell as it was.", "In our tests the cohesive energies of 22 transition metals missed by 0.4 eV per atom on average, and a compound carries its elements' errors in proportion.", "The states at the Fermi level are averaged over about 0.1 eV.", "A label such as Ti1 counts that element's sites, in the structure's order.", "Our list of phases has no other structure of this formula, so none was compared.", "The relaxed crystal is itself among the listed phases, one from the Materials Project.", "Without a U, r²SCAN can turn an insulating sulfide or selenide with moments into a metal, as r²SCAN did GaV₄S₈ in our tests, though most such metals had no gap in HSE06 either.", "r²SCAN can give a metal moments that are too large, or that the real one lacks, and can choose the wrong order."], "values": {"formation_energy_eV_per_atom": -1.215, "energy_above_hull_meV_per_atom": 2, "cohesive_energy_eV_per_atom": 4.55, "band_gap_eV": 0.0, "states_at_fermi_level_per_eV_per_atom": 0.38, "unenhanced_sommerfeld_coefficient_mJ_per_K2_per_mol_of_atoms": 0.9, "density_g_per_cm3": 5.42, "volume_Å3_per_atom": 20.83, "magnetic_order": "antiferromagnetic", "kind_of_order_is_decided_in_this_method": true, "net_moment_μB_per_formula_unit": 0.0, "dimensions_of_bonding": 3, "is_polar": false, "nearest_neighbours_Å": {"Ti–Se": 2.52, "Co–Se": 2.54}, "neighbours": {"Co": "6 Se (2 at 2.54, 2 at 2.55 and 2 at 2.56 Å) and 2 Ti at 2.99 Å [CoSe₆ octahedron]", "Ti1 and Ti3": "6 Se at 2.52 to 2.61 Å [TiSe₆ octahedron, angles 87 to 93°]", "Ti2": "6 Se at 2.54 to 2.61 Å and 1 Co at 2.99 Å [TiSe₆ octahedron, angles 86 to 93°]", "Se1, Se3 and Se4": "3 Ti at 2.54 to 2.61 Å and 1 Co at 2.54 to 2.56 Å", "Se2 and Se5": "3 Ti at 2.52 to 2.57 Å"}, "shortest_distances_of_other_pairs_Å": {"Ti–Ti": 3.47}, "lowest_mixture_of_other_formulas": [{"formula": "CoTi4Se8", "space_group": "C2/m", "share_of_atoms": 0.812, "formation_energy_eV_per_atom": -1.199, "structure_is_by_analogy": true}, {"formula": "TiSe2", "space_group": "P-3m1", "share_of_atoms": 0.188, "formation_energy_eV_per_atom": -1.297, "structure_is_from": "the Materials Project"}], "energy_above_that_mixture_meV_per_atom": 2}, "structure": {"cell": {"a": 6.191, "b": 7.011, "c": 8.635, "alpha": 106.59, "beta": 110.89, "gamma": 90.13}, "sites": [["Co", "1a", 0, 0, 0], ["Ti", "1e", 0.5, 0.5, 0], ["Ti", "2i", 0.0912, 0.7054, 0.1999], ["Ti", "2i", 0.3109, 0.1012, 0.6011], ["Se", "2i", 0.0181, 0.9443, 0.6984], ["Se", "2i", 0.1866, 0.4483, 0.7006], ["Se", "2i", 0.2182, 0.3501, 0.1048], ["Se", "2i", 0.3816, 0.8522, 0.0966], ["Se", "2i", 0.4132, 0.7482, 0.4986]], "relaxed_in": "r²SCAN", "before_relaxation": {"source": "a calculated one from the Materials Project", "space_group": "P-1", "cell": {"a": 6.188, "b": 7.008, "c": 8.631, "alpha": 106.53, "beta": 110.92, "gamma": 90.1}, "sites": [["Co", "1a", 0, 0, 0], ["Ti", "1e", 0.5, 0.5, 0], ["Ti", "2i", 0.0927, 0.7041, 0.2002], ["Ti", "2i", 0.3101, 0.1013, 0.6009], ["Se", "2i", 0.0186, 0.9449, 0.6988], ["Se", "2i", 0.1867, 0.4488, 0.7005], ["Se", "2i", 0.219, 0.3493, 0.1046], ["Se", "2i", 0.3816, 0.8518, 0.0964], ["Se", "2i", 0.414, 0.748, 0.4992]]}}, "notes_on_the_results": {"notes": ["Through its 6 Se, Co shares faces with 2 Ti, and corners with 12 Ti. Through its 6 Se, Ti1 shares edges with 6 Ti, and corners with 4 Co. Through its 6 Se, Ti2 shares a face with 1 Co, edges with 6 Ti, and a corner with 1 Co. Through its 6 Se, Ti3 shares edges with 6 Ti, and corners with 3 Co.", "The formation energy is relative to ferromagnetic fcc Co (lower in r²SCAN than its usual form), ω-Ti (lower in r²SCAN than its usual form) and trigonal Se."]}, "run_times": {"relaxation_and_ground_state": ["The learned potential PET-OMat, first guess at the structure, which DFT may not use (16 atoms): 8 s on 4 vCPUs (Intel Xeon).", "r²SCAN single point, 8 runs (16 atoms): from 34 s (180 k-points, light settings) to 3.8 min (200 k-points, spin-polarised, light settings) on 4 vCPUs, summing to 17 min.", "r²SCAN single point, 7 runs (spin-polarised): from 41 s (32 atoms, 90 k-points, light settings) to 2.0 min (16 atoms, 630 k-points) on 16 vCPUs, summing to 7.4 min.", "r²SCAN single point, 4 runs (spin-polarised): from 4 s (16 atoms, 200 k-points, light settings) to 10 s (32 atoms, 315 k-points) on one H100 GPU, summing to 27 s.", "r²SCAN relaxation (16 atoms, 128 k-points, spin-polarised, 6 steps): 85 s on 16 vCPUs (AMD EPYC).", "r²SCAN single point with band energies (32 atoms, 315 k-points, bands at 224 k-points, spin-polarised): 4.7 min on 16 vCPUs (AMD EPYC).", "Together these used 4.7 vCPU-hours and 27 s of an H100."]}}